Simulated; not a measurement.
{"formula": "BiAlO3", "space_group": "R3m", "property": "surface energy and band edges", "of": {"face": "(1 0 -1 1)", "terminations": ["Al, with 2 O at 0.12 Å beneath it as cut", "O, with Bi at 0.28 Å beneath it as cut"]}, "method": {"name": "r²SCAN on a slab", "program": "dft"}, "notes": ["The cut breaks 6.8 Al–O (1.86 Å) bonds per nm², besides 13.6 Bi–O (2.75 Å) contacts, for the two new faces together.", "The slab's two sides differ, so its energy and stress are their means, and any pair of numbers is in the order of the terminations.", "The slab is bare and stoichiometric. A learned potential (PET-OMat) chose its cut.", "The values leave out spin–orbit coupling.", "The remaining notes are on the crystal's structure and ground state.", "A measured crystal that otherwise matches it is reported with a distortion to a lower symmetry, which the calculated one lacks.", "The measured crystal that matches it was made under high pressure, and may be only metastable at normal pressure.", "With spin–orbit coupling a gap in r²SCAN is usually too narrow, so it needn't be nearer the real one than the gap without."], "caution": "Some of these results are doubtful; see the notes after them.", "values": {"mean_surface_energy_J_per_m2": null, "ionisation_energy_eV": null, "electron_affinity_eV": null}, "structure": {"cell": {"a": 5.375, "c": 6.728}, "sites": [["Bi", "3a", 0, 0, 0], ["Al", "3a", 0, 0, 0.4416], ["O", "9b", 0.161, 0.839, 0.2483]], "relaxed_in": "r²SCAN", "starting_structure": "a calculated one from the Open Quantum Materials Database", "slab": {"atoms": 30, "thickness_A": 23.0, "surface_cell": {"a": 3.83, "b": 3.83, "gamma": 89.2}}}, "ground_state": {"method": "r²SCAN", "program": "dft", "energy_above_hull_meV_per_atom": 57, "magnetic_order": "none"}, "notes_on_the_results": {"notes": ["As cut, the slab has an electric field inside, from a polar cut or from charge that passes between its sides, and it wasn't relaxed. Another termination of this face needn't have one. Such a field tilts a slab's levels, and makes its energy depend on its thickness. So its figures are unreliable, and none is given as a value.", "The remaining notes are on the crystal's structure and ground state.", "The crystal's relaxation began in space group Cm with 5 atoms in the primitive cell, and ended within 0.03 Å of the higher symmetry of space group R3m.", "Another structure of this formula, one built by analogy with a form of BiGaO₃, in space group Pcca, lies 10 meV per atom below the crystal.", "Without spin–orbit coupling, a wide gap in r²SCAN of an oxide of Bi is typically within about 10% of the measured edge of absorption."], "on_the_method": {"known_error": "None applies, since it gives no value."}}, "run_times": {"this_property": ["The learned potential PET-OMat, first guess at the structure, which DFT may not use (5 atoms): 9 s on 4 vCPUs (AMD EPYC).", "The learned potential PET-OMat, screening and relaxations of candidate slabs, 5 runs (at most 128 atoms): from 78 s (1 face) to 7.6 min (12 faces) on 16 vCPUs (AMD EPYC), summing to 14 min.", "r²SCAN single point, 12 runs: from 18 s (30 atoms, 36 k-points, cell with vacuum) to 4.7 min (90 atoms, 66 k-points, cell with vacuum) on 16 vCPUs (AMD EPYC), summing to 19 min.", "r²SCAN single point, 8 runs: from 4 s (5 atoms, 216 k-points) to 22 s (30 atoms, 12 k-points, cell with vacuum) on 4 vCPUs (AMD EPYC), summing to 1.8 min.", "r²SCAN relaxation in a fixed cell, 2 runs (15 k-points, cell with vacuum, 8 steps): 17 s (30 atoms) and 23 s (40 atoms) on 16 vCPUs (AMD EPYC).", "r²SCAN single point with band energies (40 atoms, 24 k-points, bands at 46 k-points, cell with vacuum): 38 s on 16 vCPUs (AMD EPYC).", "r²SCAN single point with band energies, 2 runs (5 atoms, bands at 1 k-point): 4 s (108 k-points) and 5 s (147 k-points) on 4 vCPUs (AMD EPYC).", "HSE06 single point with band energies (5 atoms, 108 k-points, bands at 4 k-points): 7 s on 16 vCPUs (AMD EPYC).", "HSE06 single point (30 atoms, 12 k-points, cell with vacuum): 31 s on 16 vCPUs (AMD EPYC).", "Together these used 9.5 vCPU-hours.", "These runs were for 6 cuts of its faces together."]}}